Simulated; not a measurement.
{"property": "how strain changes a hop's barrier", "host": "bixbyite Y2O3", "formula": "Y2O3", "defect": "an interstitial La", "symbol": "La_i", "method": "Plane-wave PAW DFT in our DFT code, in a supercell of 160 sites with one k-point away from Γ, Gaussian smearing of 0.01 eV and no symmetry, at 0 K and without vibrations, dispersion or spin–orbit coupling. The starts are the lowest form and the highest saddle of the lowest path for long-range travel that a search with elastic bands had found in r²SCAN, without strain and with an older build. r²SCAN relaxed the atoms to 0.005 eV/Å without strain, and to 0.01 at each strain of the series. The saddle, to twice those forces, came from a minimum-mode search that tested its curvature and order once but not its ends, and was mostly followed by relaxations across that mode and our own Newton steps along it. HSE06 and PBEsol each moved the atoms again, without strain. Each method has its own lattice and elastic constants, and its cutoff's middle is 570 eV in r²SCAN, 510 eV in HSE06 and 510 eV in PBEsol. Each relaxed cell was searched for lower electronic states. A strained one starts from the unstrained structure and magnetic order, so another form may come lower under strain. Dipoles come from the stress less the perfect supercell's, averaged over the defect's own symmetry. Charged formation energies have Kumagai and Oba's correction, with r²SCAN's static permittivity and its slope in the strain. Their dipoles take the band edge's own slope, in place of the program's estimated offset. A barrier is a plain difference of energies.", "known_error": "This kind missed its check against measurements. The main methods missed five measured migration volumes, all small, by 93% of their mean size on average. Only one was in a host with a gap, germanium, where r²SCAN has the right sign but over twice the size. No saddle's anisotropy was checked. A migration volume can depend on the supercell's size, mostly in oxides and Ge. In r²SCAN a larger supercell changed 13 of 77 migration volumes by over 10% and 0.5 Å³, with a median of 19% among those. Ten of them were among the 32 in oxides, and two among the five in Ge.", "definitions": "Strain and stress are positive in tension. The conventional cell's a lies along x and its b in the plane of x and y, and tensors are listed as xx, yy, zz, yz, xz and xy. The elastic dipole is minus the formation energy's slope in the strain, with the atoms' chemical potentials fixed. The relaxation volume is that energy's slope in the pressure, where 1 Å³ is 6.24 meV/GPa. It's the crystal's change of volume at a fixed number of sites. An atom's listed neighbours are only its nearest, and may leave out bonds that are over about a tenth longer. A charged defect's values depend on where its electrons go, and have the Fermi level tied to the valence band's top unless they name the conduction band. Where a strain splits either edge, dipoles and slopes take its mean. The barrier is the saddle's energy over the lowest form's, which needn't lie beside it, and leaves out the defect's formation. The migration dipole is the saddle's less the mean over the lowest form's orientations, and a positive migration volume means that pressure raises the barrier. Under biaxial strain the crystal is a film on the named plane with a free face, and under uniaxial stress a bar along the named direction with free sides, both by linear elasticity. Slopes are for the printed orientation under each equivalent plane or direction. The series takes at each sign the one that lowers the energy most, as if the defect could turn, and does so for the form and the saddle separately, so it gives the easiest copy of this hop, which needn't be enough for long-range travel. The barrier's slopes hold only while a strain splits the lowest form's orientations by less than kT.", "notes": ["This charge needn't be the stable one at a given Fermi level."], "host_crystal": {"space_group": "Ia-3", "a_b_c_Å": {"r²SCAN": [10.609, 10.609, 10.609], "HSE06": [10.587, 10.587, 10.587], "PBEsol": [10.544, 10.544, 10.544]}, "volume_per_atom_Å3": {"r²SCAN": 14.93, "HSE06": 14.83, "PBEsol": 14.65}, "bulk_modulus_GPa": {"r²SCAN": 149, "HSE06": 149, "PBEsol": 149}, "elastic_constants_in_r²SCAN_GPa": {"C11": 223, "C12": 112, "C44": 75}, "band_gap_eV": {"r²SCAN": 4.67, "HSE06": 5.69, "PBEsol": 4.12}, "gap_under_pressure_meV_per_GPa": {"r²SCAN": 27.2, "HSE06": 28.9, "PBEsol": 25.6}}, "lowest_form": {"charge": 3, "net_spin_μB": 0, "structure_in_r²SCAN": {"point_group_within_0.1_Å": "3", "in_words": "One La lies between the sites, with 3 O at 2.26 Å, 3 O at 2.83 Å and 1 Y at 3.08 Å. One Y lies between the sites, with 3 O at 2.17 Å, 3 O at 2.41 Å, 3 Y at 2.91 Å and 1 La at 3.08 Å. A site of Y, which in the perfect crystal has 6 neighbours at a mean 2.28 Å, is empty, with 3 O at 2.17 Å and 3 O at 2.53 Å from its middle.", "nearest_atoms_Å": ["Y 0.98 0.98 -0.98", "La -0.80 -0.80 0.80", "O -1.17 1.14 -1.23", "O 1.23 -1.17 -1.14", "O 1.14 1.23 1.17", "O -1.69 -1.83 -1.00", "O -1.83 1.00 1.69", "O 1.00 -1.69 1.83", "O 3.38 0.87 -1.17", "O 1.17 3.38 -0.87", "O 0.87 1.17 -3.38", "Y -0.35 2.98 -2.63", "Y 2.63 -0.35 -2.98", "Y 2.98 2.63 0.35"]}, "Bader_charges_and_volumes_in_r²SCAN": "La +2.01 e and 18.8 Å³; Y +2.10 e and 11.9 Å³; the perfect host's O -1.47 e and 16.2 Å³; the perfect host's Y +2.21 e and 12.9 Å³", "elastic_dipole_eV": {"r²SCAN": [16.7, 16.7, 16.7, 0.2, 0.2, -0.2], "HSE06": [16.9, 16.9, 16.9, 0.1, 0.1, -0.1], "PBEsol": [16.5, 16.5, 16.5, 0.2, 0.2, -0.2]}, "relaxation_volume_Å3": {"r²SCAN": 18.0, "HSE06": 18.1, "PBEsol": 17.8}, "relaxation_volume_with_the_Fermi_level_at_the_conduction_band_Å3": {"r²SCAN": 31.0, "HSE06": 32.0, "PBEsol": 30.1}}, "saddle": {"charge": 3, "net_spin_μB": 0, "structure_in_r²SCAN": {"point_group_within_0.1_Å": "1", "in_words": "One La lies between the sites, with 5 O at 2.20 to 2.49 Å, 1 O at 2.67 Å and 4 Y at 2.93 to 3.11 Å. One Y lies between the sites, with 3 O at 2.11 to 2.15 Å, 1 O at 2.32 Å, 1 O at 2.66 Å and 2 Y at 3.01 to 3.04 Å. A site of Y, which in the perfect crystal has 6 neighbours at a mean 2.28 Å, is empty, with 6 O at 2.21 to 2.59 Å from its middle. The host's other largest moves are Y by 0.60 Å and Y by 0.31 Å.", "nearest_atoms_Å": ["La 0.78 0.73 1.37", "Y -0.45 -0.40 -1.25", "O -2.03 -1.76 -0.98", "O -1.73 1.28 -1.58", "O 1.04 -1.93 -1.53", "O 1.01 -1.44 1.59", "O -1.48 0.75 1.42", "O 1.29 1.09 -0.91", "O 0.97 1.05 3.77", "O 3.26 0.99 1.42", "O -1.40 -1.29 -3.57", "O 0.93 3.37 1.81", "Y -0.84 2.53 3.04", "Y 2.68 -0.69 3.20", "Y -3.21 -0.35 -2.44", "Y 2.49 2.85 0.10", "Y -0.69 -3.18 -2.46"]}, "Bader_charges_and_volumes_in_r²SCAN": "La +1.95 e and 17.3 Å³; Y +2.11 e and 12.7 Å³", "elastic_dipole_eV": {"r²SCAN": [26.9, 25.9, 17.1, -1.8, -0.1, -2.0], "HSE06": [27.0, 26.0, 17.4, -1.8, 0.2, -2.2], "PBEsol": [26.2, 25.3, 16.7, -1.9, -0.1, -1.7]}, "relaxation_volume_Å3": {"r²SCAN": 25.1, "HSE06": 25.2, "PBEsol": 24.5}, "relaxation_volume_with_the_Fermi_level_at_the_conduction_band_Å3": {"r²SCAN": 38.1, "HSE06": 39.1, "PBEsol": 36.8}}, "hop": {"largest_moves_between_its_ends": "La by (-2.0, -0.6, -1.9) Å, Y by (0.1, 0.0, -2.2) Å and Y by (-1.1, 1.1, -1.1) Å", "barrier_eV": {"r²SCAN": 1.97, "HSE06": 1.92, "PBEsol": 1.83}, "migration_dipole_eV": {"r²SCAN": [10.1, 9.2, 0.4, -1.8, -0.1, -2.0], "HSE06": [10.1, 9.1, 0.5, -1.8, 0.2, -2.2], "PBEsol": [9.7, 8.8, 0.2, -1.9, -0.1, -1.7]}, "migration_volume_Å3": {"r²SCAN": 7.1, "HSE06": 7.1, "PBEsol": 6.7}, "slopes_of_the_barrier": {"meV_per_%_of_biaxial_strain": {"(0 0 1)": {"r²SCAN": -190, "HSE06": -188, "PBEsol": -184}, "(0 1 0)": {"r²SCAN": -12, "HSE06": -17, "PBEsol": -9}, "(1 0 0)": {"r²SCAN": 6, "HSE06": 4, "PBEsol": 9}}, "meV_per_%_of_strain_under_uniaxial_stress": {"[1 1 0]": {"r²SCAN": -53, "HSE06": -48, "PBEsol": -53}, "[1 -1 0]": {"r²SCAN": -100, "HSE06": -102, "PBEsol": -94}, "[1 0 -1]": {"r²SCAN": -6, "HSE06": -4, "PBEsol": -5}, "[1 0 1]": {"r²SCAN": -4, "HSE06": -9, "PBEsol": -2}, "[0 1 -1]": {"r²SCAN": -19, "HSE06": -20, "PBEsol": -19}, "[0 1 1]": {"r²SCAN": 24, "HSE06": 23, "PBEsol": 26}}}, "classical_rates_with_an_assumed_prefactor_of_1e13_per_s": {"at_400_°C": {"log10_of_hops_per_s": {"r²SCAN": -1.7, "HSE06": -1.4, "PBEsol": -0.7}, "factor_at_1_GPa_of_pressure": {"r²SCAN": 0.47, "HSE06": 0.47, "PBEsol": 0.48}, "range_of_the_methods_in_decades": 1.0}}}, "agreement_of_the_methods": "Each of the defect's volumes and slopes has 3 methods. Of the 13 that aren't close to zero, they agree on every sign, and their range is a median 7% of the largest size. A repeat with r²SCAN in VASP gave no value of the migration volume. Its relaxation didn't finish.", "series_in_r²SCAN": {"hydrostatic_pressure": {"volume_change_%": [-1.5, 0.0, 1.5], "pressure_GPa": [2.31, 0.0, -2.16], "lowest_form": {"mean_distance_from_La_to_its_3_nearest_O_Å": [2.25, 2.256, 2.263]}, "saddle": {"mean_distance_from_La_to_its_4_nearest_O_Å": [2.303, 2.311, 2.32]}, "barrier_eV": [2.067, 1.968, 1.87]}, "biaxial_strain_on_(0 0 1)_unless_another_is_named": {"strain_%": [-2.0, -1.0, 0.0, 1.0, 2.0], "stress_GPa": [-4.7, -2.29, 0.0, 2.16, 4.2], "volume_change_per_unit_strain": 0.99, "lowest_form": {"mean_distance_from_La_to_its_3_nearest_O_Å": [2.25, 2.253, 2.256, 2.261, 2.268]}, "saddle": {"plane": ["(1 0 0)", "(1 0 0)", null, "(0 0 1)", "(0 0 1)"], "mean_distance_from_La_to_its_4_nearest_O_Å": [2.294, 2.303, 2.311, 2.308, 2.307]}, "barrier_eV": [1.977, 1.967, 1.968, 1.789, 1.632]}, "uniaxial_stress_along_[1 1 0]_unless_another_is_named": {"strain_%": [-1.0, 0.0, 1.0], "stress_GPa": [-1.81, 0.0, 1.76], "volume_change_per_unit_strain": 0.4, "lowest_form": {"direction": ["[1 1 0]", null, "[1 -1 0]"], "mean_distance_from_La_to_its_3_nearest_O_Å": [2.256, 2.256, 2.259]}, "saddle": {"direction": ["[0 1 1]", null, "[1 -1 0]"], "mean_distance_from_La_to_its_4_nearest_O_Å": [2.312, 2.311, 2.31]}, "barrier_eV": [1.938, 1.968, 1.875]}}, "run_times": ["r²SCAN relaxation and search for lower states of the perfect supercell, in our DFT code (160 atoms): 117 s on 16 vCPUs (AMD EPYC).", "r²SCAN relaxation and search for lower states, in our DFT code (161 atoms): 299 s on 16 vCPUs (Intel Xeon).", "r²SCAN relaxations and searches for lower states under strain of the perfect supercell, in our DFT code, 6 runs (160 atoms): 215 to 550 s each on 16 vCPUs (AMD EPYC).", "r²SCAN relaxations and searches for lower states under strain, in our DFT code (161 atoms): 2,555 s on 16 vCPUs (AMD EPYC 9755).", "r²SCAN saddle search and search for lower states, in our DFT code (161 atoms): 788 s on 16 vCPUs (Intel Xeon).", "r²SCAN saddle searches and searches for lower states under strain, in our DFT code (161 atoms): 2,368 s on 16 vCPUs (AMD EPYC 9755).", "HSE06 relaxation and search for lower states of the perfect supercell, in our DFT code (160 atoms): 39 s on one H200.", "HSE06 relaxation and search for lower states, in our DFT code (161 atoms): 47 s on one H100.", "HSE06 saddle search and search for lower states, in our DFT code (161 atoms): 51 s on one H100.", "PBEsol relaxation and search for lower states of the perfect supercell, in our DFT code (160 atoms): 136 s on 8 vCPUs (AMD EPYC).", "PBEsol relaxation and search for lower states, in our DFT code (161 atoms): 198 s on 8 vCPUs (Intel Xeon).", "PBEsol saddle search and search for lower states, in our DFT code (161 atoms): 137 s on 8 vCPUs (AMD EPYC)."]}